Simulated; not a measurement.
{"formula": "TlBiP2S6", "space_group": "P2_1", "property": "refractive index and optical absorption", "method": {"name": "r²SCAN with spin–orbit coupling, by independent particles, with the shift that would give HSE06's gap without the coupling, and without excitons, local fields or phonons", "program": "dft", "known_error": "In our tests it missed 15 measured gaps of compounds of Tl, Pb or Bi by 0.4 eV on average, mostly too low, and eight refractive indices were 4% too high."}, "notes": ["Each transition is smeared by 0.1 eV, which limits how well an onset is placed.", "Local fields, which are strong in a molecule or a molecular ion, would lower the index most along its bonds, and can halve the birefringence.", "The remaining notes are on the crystal's structure and ground state.", "Without spin–orbit coupling, the gap in r²SCAN of a compound of Pb, Bi or Po can be far wider than the real one, as it is in PbTe and Bi₂Te₃.", "With spin–orbit coupling a gap in r²SCAN is usually too narrow, so it needn't be nearer the real one than the gap without."], "caution": "Some of these results are doubtful; see the notes after them.", "values": {"refractive_index_at_long_wavelengths": 2.72, "electronic_permittivity": 7.4, "refractive_index_at_589_nm": 3.19, "refractive_index_at_589_nm_by_polarisation": {"along b": 3.08, "at 14° from a": 3.12, "at 15° from c": 3.36}, "birefringence_at_long_wavelengths": 0.153, "birefringence_at_589_nm": 0.279, "abbe_number": null, "onset_of_direct_absorption_at_1_per_μm_eV": 2.13, "onset_above_band_gap_eV": 0.22, "onset_of_direct_absorption_at_10_per_μm_eV": 2.42, "direct_absorption_at_589_nm_per_μm": 0.67, "efficiency_of_an_ideal_solar_cell_0.5_μm_thick_by_direct_absorption_percent": 17.9}, "structure": {"cell": {"a": 6.684, "b": 7.519, "c": 9.936, "beta": 91.58}, "sites": [["Tl", "2a", 0.1944, 0, 0.0021], ["Bi", "2a", 0.2924, 0.2601, 0.4838], ["P", "2a", 0.1895, 0.7151, 0.3272], ["P", "2a", 0.3004, 0.4904, 0.2006], ["S", "2a", 0.071, 0.3017, 0.7521], ["S", "2a", 0.0903, 0.3001, 0.2304], ["S", "2a", 0.1546, 0.601, 0.5143], ["S", "2a", 0.3309, 0.5732, 0.0143], ["S", "2a", 0.411, 0.9034, 0.328], ["S", "2a", 0.4473, 0.9111, 0.692]], "relaxed_in": "r²SCAN", "starting_structure": "a measured one from the Crystallography Open Database"}, "measured": ["The measured optical gap is 1.81 eV, at 298 K, by diffuse reflectance, taken here to be of the form with space group P2_1 (Gave et al.).", "A measured optical gap includes the effect of vibrations, which usually narrow it, by as much as 1 eV in the widest gaps. The exciton's binding lowers it too, and only some calculations include that. It can lie above a calculated one where the gap is indirect or forbidden, or where it is read from a Tauc plot, which depends on the kind of transition that is assumed."], "ground_state": {"method": "r²SCAN", "program": "dft", "energy_above_hull_meV_per_atom": 0, "magnetic_order": "none"}, "notes_on_the_results": {"notes": ["Every transition is moved up by 0.42 eV, which without the coupling would make the least direct gap 2.71 eV, as in HSE06. The coupling narrows r²SCAN's least direct gap by 0.64 eV, to 1.65 eV, which the shift makes 2.07 eV. It narrows r²SCAN's band gap by 0.73 eV, and the same change turns the 2.65 eV in HSE06 into 1.92 eV.", "The absorption at 589 nm is rough: near that height above the edge, a sum on this k-mesh without the coupling is up to 100% off the converged absorption. The absorption that is given below without the coupling is the converged one.", "Some polarisation reaches 1 per μm at 2.09 eV, and at 2.21 eV all of them do, a spread of 0.12 eV. The first polarisation lies at 34° from c and the last along b, 90° apart.", "Up to 9 eV, the mean ε₂, smoothed, has a peak of 9.5 at 5.3 eV.", "Light of 589 nm lies above the direct gap, so the index there is the real part of a complex one, which we haven't tested and which can change fast with the wavelength. The mean index rises by 0.2808 from 656 to 486 nm, for an Abbe number of 7.8, which doesn't count, since the crystal absorbs at or near those wavelengths.", "Sunlight (AM1.5G) offers 16.6 mA/cm² above the band gap of 1.92 eV, of which a film 500 nm thick on a mirror, with no reflection at its front, absorbs 12.1 by direct transitions. With only the radiative loss of a perfect absorber with that gap, a film's efficiency would be 17.9%.", "Without the coupling, by the same functional and shift, absorption would reach 1 per μm at 2.81 eV, which is 0.16 eV above its band gap of 2.65 eV; the index at 589 nm would be 2.89; a film's efficiency would be 7.0%."]}, "run_times": {"this_property": ["r²SCAN single point (20 atoms, 24 k-points): 24 s on 4 vCPUs (AMD EPYC).", "r²SCAN single point (20 atoms, 80 k-points): 22 s on 16 vCPUs (Intel Xeon).", "HSE06 single point with band energies (20 atoms, 24 k-points, bands at 6 k-points): 42 s on 32 vCPUs (AMD EPYC).", "r²SCAN+SOC single point with band energies (20 atoms, 24 k-points, with a search for the band edges over many further k-points): 37 s on 16 vCPUs (AMD EPYC).", "r²SCAN+SOC single point with independent-particle optics (20 atoms, 60 k-points, 480-point k-mesh for the optics, 182 empty bands): 31 min on 32 vCPUs (AMD EPYC).", "r²SCAN single point with independent-particle optics (20 atoms, 60 k-points, 480-point k-mesh for the optics, 91 empty bands): 4.5 min on 16 vCPUs (AMD EPYC).", "r²SCAN single point with independent-particle optics (20 atoms, 36 k-points, 91 empty bands): 15 min on 4 vCPUs (AMD EPYC).", "Together these used 19 vCPU-hours."]}}